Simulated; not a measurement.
{"formula": "LaYPtAu", "space_group": "Amm2", "property": "optical response and colour of a metal", "method": {"name": "r²SCAN", "program": "dft", "known_error": "In our tests on 21 metals, its reflectance near 633 nm missed the measured one by 4 percentage points in the median, but by 19 to 28 in copper, TiN and AuAl₂, and in an earlier test by 38 in VN."}, "notes": ["The spectrum is that of independent particles, without local fields or spin–orbit coupling. The free electrons' damping isn't calculated, but taken as 0.1 eV. The transitions between bands are smeared by 0.1 eV, and their lifetimes, which would smooth peaks and dips, are left out.", "A reflectance is a flat surface's at normal incidence, and the colour is that of its mirror reflection in daylight. They and ε are means over polarisations. The film is free-standing and has that mean ε, and the sunlight is AM1.5G. The sphere is far smaller than the wavelength, and a value for a range is a mean over photon energy.", "r²SCAN puts the filled d bands of Au too high, so any transitions from them begin too low, in a true metal by some tenths of an eV. r²SCAN misplaces the f levels of La, so the transitions from or to them are unreliable.", "The lowest plasmon is taken as the first energy at which ε₁ rises through zero with an ε₂ under 2, or under 5 if that zero is sharp. The strongest peak of energy loss can lie far higher."], "values": {"unscreened_plasma_energy_of_free_electrons_eV": 4.34, "least_unscreened_plasma_energy_over_polarisations_eV": 3.4, "polarisation_of_plasmon_and_onset": "along a", "lowest_plasmon_eV": 5.49, "interband_onset_eV": null, "reflectance_percent": {"450 nm": 39, "550 nm": 39, "633 nm": 50, "650 nm": 52}, "permittivity_at_633_nm": {"ε1": -2.7, "ε2": 9.8}, "interband_ε2": {"0.5 eV": 73, "0.75 eV": 42, "1 eV": 28, "1.25 eV": 18, "1.5 eV": 15, "2 eV": 9.4, "3 eV": 10, "5 eV": 7.1}, "plasmonic_quality_−ε1/ε2_at_633_nm": 0.27, "colour_CIELAB": {"L*": 70, "a*": 8, "b*": 2, "C*": 8}, "sunlight_absorbed_by_an_opaque_piece_percent": 43, "daylight_through_a_10_nm_film_percent": 43, "width_of_hyperbolic_range_eV": 0.0, "absorption_of_a_small_sphere_in_water_um2_per_um3": {"400 to 700 nm": 22, "700 to 1350 nm": 7.3}, "mean_interband_ε2_from_800_to_2500_nm": 33}, "structure": {"cell": {"a": 4.718, "b": 3.905, "c": 10.733}, "sites": [["La", "2a", 0, 0, 0], ["Y", "2b", 0.5, 0, 0.2748], ["Pt", "2a", 0, 0, 0.7286], ["Au", "2b", 0.5, 0, 0.5561]], "relaxed_in": "r²SCAN", "starting_structure": "a calculated one from the Alexandria database"}, "ground_state": {"method": "r²SCAN", "program": "dft", "energy_above_hull_meV_per_atom": 37, "magnetic_order": "none"}, "notes_on_the_results": {"notes": ["The free electrons' plasma energy is 4.34 eV (4.7 along a, 4.7 along b and 3.4 along c). The plasmon is given for light polarised along a, where the crystal conducts best. That polarisation's ε₁ first rises through zero at 2.20 eV, but with an ε₂ of 5.7 that is too damped to count as a plasmon. The lowest zero that is sharp, or has little loss, is the plasmon at 5.49 eV. By axis, the lowest plasmons are: 5.49 eV (a zero at 2.20 eV is too damped) along a, none under 8 eV (a zero at 3.55 eV is too damped) along b and none under 8 eV (a zero at 2.06 eV is too damped) along c.", "Up to 8 eV, the mean ε₂ of the transitions between bands has a local peak of 11 at 2.9 eV. For light polarised along a, the ε₂ of the transitions between bands is already over 1 at 0.3 eV, the lowest energy that is looked at, so no onset is given. A clear window, in which it stays under 1 just above the plasmon, is looked for only where the plasmon lies under 5 eV.", "At 633 nm, depending on the polarisation, it reflects 47% along a, 53% along b and 48% along c, a contrast of 6 points.", "The absorption of a small sphere of it in water has no strong, clear peak between 0.5 and 5 eV, but rises to 65 μm² per μm³ by 5 eV. The sphere's plasmon needs ε₁ near −3.5 and a small ε₂.", "From 4.49 eV to 6.03 eV, ε₁ is negative for one polarisation and positive for another, and that is the widest of several such stretches. But to count as hyperbolic it has to be larger in size than ε₂ in both, and no such range is 0.05 eV wide. Within that stretch it comes nearest at 4.79 eV, where ε is −2.2 + 7.9i along a, 2.4 + 8.2i along b and −2.2 + 11i along c."]}, "run_times": {"this_property": ["r²SCAN single point with independent-particle optics (4 atoms, 576 k-points, 82 bands, k·p interpolation between the k-points): 86 s on 4 vCPUs (AMD EPYC)."]}}